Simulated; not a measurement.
{"film": "amorphous In–Ga–Zn oxide (In:Ga:Zn = 5:1:3)", "defect": "one added H", "method": "Plane-wave PAW DFT in VASP 6.6.1, with the potentials In_d, Ga_d_GW, Zn, O and H, at 450 eV, in a periodic amorphous cell of about 72 metal atoms, made self-consistent at the one k-point (¼, ¼, ¼). Each run begins with a rough one in PBEsol, which in a charged cell gives a BRMIX warning, as it starts from neutral atoms. Every run is a single point at a structure that r²SCAN relaxed in our DFT code, in a cell that a learned potential had quenched. A defect's structure is a minimum from a search about one site. It needn't be the lowest there, nor its charge the stable one. The cell has one defect for about 100 O, and a uniform background cancels any charge. Its O are matched to the perfect film's by the least movement, which also names any vacant site, and a distance from the defect is from the nearest of that site and its H. r²SCAN and LAK are meta-GGAs, and HSE06 is a screened hybrid. A quadrupole coupling, as NMR sees it, is C_Q = eQV_zz/h, where V_zz is the largest principal value in size of the electric field gradient at the nucleus, with the atoms at rest and no spin. η is that tensor's asymmetry, from 0 to 1, and near 1 the sign of C_Q means little. Q is 2.85783 for ²H, −25.58 for ¹⁷O, 772 for ¹¹⁵In, 107 for ⁷¹Ga and 122 for ⁶⁷Zn, in mb (Pyykkö, Mol. Phys. 116, 1328, 2018), the last good to 8%. The cores are frozen, so their polarisation is left out. The atoms described are any H, any hydroxyl's O, the nearest metal to any H on metal and, where electrons are trapped, the nearby metal or pair of metals whose spheres gain most s electrons in r²SCAN. Beside an H, those must also match the metals that hold the electrons in our DFT code. If that leaves no O or no metal, the most changed one is added, which is that within 4 Å whose 1s level the defect moves most, up or down. In, Ga and Zn count as bonded to O within 2.65, 2.35 and 2.5 Å, and to H within 2.45, 2.2 and 2.25, and H to O within 1.3.", "film's_making": "The film is modelled by 6 cubic, periodic and stoichiometric cells of 168 atoms, with no surface and no hydrogen of their own. A learned potential cooled each from a melt, at 10 K/ps from 1,900 to 700 K, at no pressure. 2 more of this film's cells were dropped for beginning to crystallise. r²SCAN relaxed the cells to zero pressure, though a cube keeps a shear stress of about 1 GPa, and aged them: it put a vacancy (neutral, and +2) or a proton at each O, or a hydride beside each metal atom, relaxed, undid that and relaxed again, and kept any form that was over 0.04 eV lower with no O–O or metal–metal bond. A wider search can still find lower ones. A sputtered or ALD film isn't made so, and its structure may differ.", "known_errors": "Against PySCF's r²SCAN with all electrons in 11 small molecules, the gradients at In, Ga and Zn were on average 10 to 12% too small with the usual potentials, and 2 to 4% with semicore ones, which free the next s and p shells. With either they were about 4% too small at O, and 3% too large at H. In four cells of amorphous InGaZnO₄, semicore potentials raised In's by 10%, Ga's by 9% and Zn's by 4%. No value here is corrected for that. In five defects' cells with the usual potentials, a cutoff of 600 eV or four k-points moved an element's in r²SCAN by under 1% on average. No larger cell was tried, and no second code has repeated a film.", "lab_check": "Against seven measured couplings of Zn, Ga and O in crystalline oxides and hydroxides, r²SCAN's median miss was 20%, which misses our bar of 15%, LAK's 20% and HSE06's 18%. r²SCAN's were 20 to 26% too small at three Ga, 43% at the one Zn, and up to 17% too large at three O. With semicore potentials, which we tried afterwards, its median miss was 18%. We found none at In or H, or in a film.", "series": "Quadrupole couplings: added H atoms in amorphous In–Ga–Zn oxide (In:Ga:Zn = 5:1:3)", "cell": {"name": "cell 3, site 125", "atoms_with_no_defect": "In40 Ga8 Zn24 O96", "side_Å": 12.96, "film's_density_g/cm³": 6.31}, "charge": "−1", "hydrogen_is": "H on metal", "atoms_within_4_Å_of_the_defect_or_described_below,_by_their_numbers_in_this_cell,_xyz_in_Å": "H 168: 0.00 0.00 0.00; In 34: 0.88 -0.35 -1.76; In 32: 1.30 0.71 1.42; In 22: -0.41 -2.14 0.70; O 94: -2.19 -0.92 0.60; O 163: 2.00 1.32 -0.70; O 167: 1.40 -1.43 1.56; Zn 56: -2.51 1.02 0.58; O 125: -0.12 -2.36 -1.53; O 160: -1.12 -0.09 -2.63; O 106: -1.77 2.14 -0.83; O 88: 2.72 -1.27 -1.28; O 100: 0.26 0.53 3.32; Ga 44: -1.53 1.68 -2.57; O 150: 1.11 2.84 1.67; In 1: 1.69 3.38 -0.37; O 166: -2.47 1.42 2.58; O 159: 3.41 0.64 1.72; O 98: 0.11 2.43 -3.04; In 0: -1.89 -1.99 -2.80; Zn 53: 0.51 -1.48 3.64", "about_this_form": ["This form came from a search for H on metal, which usually isn't the lowest at this charge: in r²SCAN a hydroxyl beside a metal–metal bond is often lower."], "nuclei": [{"nucleus": "²H of atom 168", "is": "an H on metal", "neighbours_(and_how_many_O_each_metal_has)": "In at 2.00 Å (5 O), In at 2.05 Å (5 O), In at 2.29 Å (5 O); nearest O at 2.45 and 2.50 Å", "C_Q_MHz": {"r²SCAN": 0.022, "LAK": 0.023, "HSE06": 0.023}, "η": {"r²SCAN": 0.81, "LAK": 0.81, "HSE06": 0.75}}, {"nucleus": "¹⁷O of atom 159", "is": "the most changed O within 4 Å", "neighbours_(and_how_many_O_each_metal_has)": "In at 2.13 Å (5 O), Zn at 2.14 Å (5 O), In at 2.19 Å (6 O), In at 2.41 Å (6 O)", "from_the_defect_Å": 3.87, "in_the_perfect_film": "In at 2.09 Å (5 O), In at 2.15 Å (5 O), Zn at 2.20 Å (5 O), In at 2.38 Å (6 O)", "moved_from_there_Å": 0.15, "in_the_perfect_film_in_r²SCAN": {"C_Q_MHz": -1.06, "η": 0.8}, "C_Q_MHz": {"r²SCAN": -1.15, "LAK": -1.06, "HSE06": -1.18}, "η": {"r²SCAN": 0.91, "LAK": 0.97, "HSE06": 0.88}}, {"nucleus": "¹¹⁵In of atom 34", "is": "the nearest metal to an H on metal", "neighbours": "O at 2.11, 2.14, 2.21, 2.25 and 2.27 Å; H at 2.00 Å; nearest metal Ga at 3.19 Å", "from_the_defect_Å": 2.0, "in_the_perfect_film": "O at 2.10, 2.15, 2.18, 2.24, 2.27 and 2.30 Å; nearest metal In at 3.29 Å", "moved_from_there_Å": 0.19, "in_the_perfect_film_in_r²SCAN": {"C_Q_MHz": 208, "η": 0.52}, "C_Q_MHz": {"r²SCAN": 183, "LAK": 181, "HSE06": 192}, "η": {"r²SCAN": 0.44, "LAK": 0.42, "HSE06": 0.44}}], "other_atoms_within_4_Å": {"columns": "the atom (and its neighbours), its distance from the defect in Å, C_Q in MHz in the perfect film in r²SCAN, the same here in r²SCAN, LAK and HSE06, and η here in r²SCAN", "rows": ["In 32 (5 O and 1 H, was 5 O) 2.05 203 -125 -125 -133 0.87", "In 22 (5 O and 1 H, was 5 O) 2.29 178 -157 -156 -168 0.62", "O 94 (InGaZn) 2.45 5.29 5.53 5.08 5.80 0.71", "O 163 (In4) 2.50 2.80 -2.23 -2.03 -2.42 0.85", "O 167 (In3Zn, was In3) 2.53 4.75 3.36 3.13 3.56 0.97", "Zn 56 (4 O) 2.77 20.3 22.0 22.4 22.3 0.30", "O 125 (In4) 2.81 -2.89 -2.94 -2.78 -3.08 0.24", "O 160 (In2Ga) 2.86 5.48 5.34 4.94 5.60 0.51", "O 106 (GaZn2) 2.90 4.35 4.77 4.48 4.93 0.55", "O 88 (In3) 3.27 4.56 4.88 4.53 5.13 0.20", "O 100 (In2GaZn) 3.37 2.59 3.04 2.84 3.22 0.44", "Ga 44 (4 O) 3.43 -11.2 10.5 10.6 11.0 0.99", "O 150 (In3Zn) 3.47 2.43 2.14 2.00 2.28 0.77", "In 1 (5 O) 3.80 -154 -158 -156 -166 0.64", "O 166 (InGaZn2) 3.85 1.98 1.95 1.82 2.08 0.78", "O 98 (Ga2Zn) 3.89 4.42 4.11 3.79 4.28 0.55", "In 0 (5 O) 3.92 -163 -210 -208 -222 0.39", "Zn 53 (5 O, was 4 O) 3.96 -12.3 -10.9 -11.1 -11.4 0.44"]}, "run_times": ["r²SCAN ground state, with core levels and field gradients, in VASP, 2 runs (168 to 169 atoms): 543 to 831 s each on 16 vCPUs (Intel Xeon).", "LAK ground state, with core levels and field gradients, in VASP (169 atoms): 811 s on 16 vCPUs (AMD EPYC).", "HSE06 ground state, with core levels and field gradients, in VASP (169 atoms): 2,905 s on 16 vCPUs (AMD EPYC)."]}